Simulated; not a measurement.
{"film": "ZrSi2", "face": "ZrSi₂(021)", "precursor": "ZrF4", "co_reactants": ["SiCl4", "H2"], "about": "A calculated cycle of thermal atomic layer deposition (ALD), in growth on one face of the film itself, so it says nothing of nucleation on another material. Its values are calculated, and use a measurement only where they say so. The precursor and the process may never have been tried, and volatility wasn't calculated. * marks an adsorbed species, (g) a gas and (s) a solid. Formulas show which atoms are joined, and no multiple bonds.", "caveat": "In rev-vdW-DF2's tests of this slab with Cl, CO and an adatom, a finer k-mesh than the energies' moved an energy of adsorption by up to 0.02 eV (1.3%), a wider cell (where the site was the same) by 0.03 eV (2.3%), and more held layers by 0.10 eV (7.1%), where the percentages are of those energies' mean size. By rev-vdW-DF2's static energies this ending would take up more Si even at the film's Si-poor limit, so a lone fragment here binds to a face that would probably be partly covered.", "series": ["Thermal ALD on ZrSi₂(021) with SiCl4 and then H2, in which the metal's precursor changes", "Thermal ALD on ZrSi₂(021) from ZrF4, in which the co-reactant changes", "Thermal ALD from ZrF4 and SiCl4 and then H2, in which the film or its face changes"], "conditions": "ZrF4 at 10 Pa for 2 s, then SiCl4 at 100 Pa for 10 s, then H2 at 100 Pa for 10 s, each followed by 5 s in vacuum. Single ZrF4 units are in equilibrium with larger molecules, which are taken to land as such units with no barrier.", "method": {"slab": "The slab was cut from the crystal at rev-vdW-DF2's lattice (a = 3.698, b = 14.789, c = 3.674 Å), and is 8.9 Å thick, with its lowest 56% of atoms held and Si outermost. In rev-vdW-DF2 it had the lowest surface energy, by only 2.8%, of 36 endings of 9 low-index faces that aren't polar, each in its smallest cell, at chemical potentials midway between those of the film's equilibria with its two neighbouring solids.", "dft": "Plane-wave PAW DFT in our DFT code. Each adsorbed fragment and each step was calculated alone on a slab about 11 to 14 Å wide. Learned potentials proposed poses and paths, and rev-vdW-DF2 gave the structures and the adsorbates' harmonic vibrations. r²SCAN+rVV10, optB88-vdW and RPBE are single points on those. optB88-vdW is close kin to rev-vdW-DF2, so their agreement shows little. RPBE has no dispersion, and can leave a molecule unbound on those structures, which acts as a false barrier to its landing, so its kinetics means little for bulky precursors.", "network": "The steps were listed by rule: the loss of each ligand, the scissions of small fragments, chosen transfers of H and of ligands, and the ways to volatile products. A step outside that list may be faster. A metal complex or silane that any of our cycles doses is taken only in the pose in which it lands, even where a step makes it on the face. Some have a form that is lower by 0.2 to about 2 eV, so such a step can be far too slow.", "rates": "Harmonic transition-state theory, on the adsorbates' own modes less a saddle's lowest, with those under 50 cm⁻¹ raised to that, and ideal gases with their full entropy. There's no tunnelling, and equivalent paths count once. Diffusion and a molecule's landing in its adsorbed state are assumed to have no barrier. An atom joins or leaves a solid, with no barrier, as a bare adatom. On a flat face a lone one usually lies well above the solid, so the last ligand may leave more easily at a real step or island. A metal atom can also do so with one of the face's O, as at a kink, and in a further run with one halogen. Either can give etching, which may or may not be real. Where DFT's layers of a compound film's own elements, or of Al or Zn, gather into islands, atoms also pass straight between those and the solids, which can speed etching as well as growth, though a step's values are a lone adatom's. Other atoms first have to leave theirs.", "simulation": "Our own mean-field rate equations, with 15 sites a nm² and nothing fitted to measurements, ran from the clean face for up to 100 cycles. Residues can go on building up for thousands, so even a growth that isn't marked as still changing may later fall, or stop. By-products never return, one with a metal, Si or B but no C or H leaves no faster than its vapour pressure in that functional allows (where it isn't also a reactant, and the calculated solids and 100 Pa of O2 can make it up; RPBE's is often many powers of ten above the others', and can give false etching), and the face keeps its structure. In a cycle, residues stay on top and block the face, and a solid that their chemical potentials favour is only noted. The precursor was also run by itself, on the steps that all its cycles on this face share, and once more with its metal's carbides, nitrides, oxides and phosphides free to grow and one atomic layer of the film within reach. Any carbon of its own can also become graphite, with no barrier, in a third such run, and in no other. In those three its own O, and its N except on a nitride, are crowded as its other fragments are. No other solid has a surface of its own, so the model can miss the growth of an oxide that ends a real window. The cycles ended sooner only where they repeated exactly, or were very slow to integrate. Any others are marked as still changing if their deposit varied by over 5% plus 0.005 atoms a nm² in the last 30, unless they swing. A swing's mean can depend on the time steps. The metal and each calculated compound of the film's two elements can grow, with no barrier to nucleation or to mixing, though a bare metal atom reaches a compound only through its pure solid, and one atomic layer of the earlier film can react in each cycle, or in the whole of a reactant's run by itself. Many windows rest on that depth. Si or B that nothing takes up stays adsorbed, so its dose limits itself by assumption. Bare foreign adatoms that are under 1e-20 a site name no solid, unless the face also holds islands of them, or bare carbon chains.", "crowding": "A fragment's binding weakens as in DFT's layers of it, or of one with the same two or more atoms other than H, and steeply beyond the densest, which a small cell can make too sharp for a large ligand. Any other, and NH3, is raised by the layer's spreading pressure times its van der Waals footprint, and if it's volatile by at most its binding. Any attraction in DFT's layers is left out, unless single atoms gather into islands. A gas with a calculated vapour pressure counts as volatile above 1e-4 Pa, a sharp switch that can itself start or stop the growth. Only this cycle's own layers lend their curves, so another cycle on this face may crowd the same fragment differently. A molecule that may lie on top of the layer takes almost no room, so one that evaporates slowly can pile up past a layer. A metal complex's saddle is raised as its reactants are, and any other by the mean of its two sides. There are no hydrogen bonds between unlike species, so NH3 and H2O are hindered too much. In 5678 of our rev-vdW-DF2 calculations of a fragment or a saddle in a layer of another, made after this rule was chosen, the mean rise was 0.52 eV, and 0.80 eV by this rule, whose mean error was 0.50 eV (77% of the rises' mean size). 40% of those layers were of O, CO, Cl or F, and 75% on pure metals. A full layer can jam, since a step's products need their whole size in it, which can give a false lack of growth. Growth can be very sensitive to those sizes: making one residue 7% smaller cut one cycle's a hundredfold, and giving fragments that differ only in H their own sizes, in place of one, moved some onsets by over 200 K, in several functionals alike. The model also assumes that H crowds only H, that bare metal atoms crowd only each other, that a co-reactant's own O, N, halogen, Si, B, Al or Zn species crowd only each other (but for O beside a halide or oxide precursor), and that all the rest crowd each other. In DFT's layers those groups do crowd each other. The assumption stands in for a real layer's defects and for reactions on top of it, so the groups' amounts can add up to more than a real face holds. One further run has a single group."}, "checks_against_measurements": ["This model missed our pass mark against published processes (70% of each outcome right, and temperatures within 50 K, better than guessing their median and 75% in order). So did an earlier version, whose cases guided its changes. It ran at its own doses, on flat faces, and is fitted to no case, but wasn't built blind to any. Growth counted, self-limited or not, at any temperature that the paper tried, unless one foreign solid stayed favoured. The figures are rev-vdW-DF2's. Its new cases are too few for a pass. Of 6 processes that grew the metal, it grew it in 3, but all of those are just old cases with one more dose. In 6 that grew an oxide or a nitride, it grew no metal, but nothing else either. For 7 precursors, its temperatures of decomposition were a mean 219 K from the published ones (42% of the absolute temperature; +162 K with its sign), or 120 K (23%; +40 K) if their carbon can become graphite, against 85 K for guessing their median. Many of the published ones are only upper bounds, and one is disputed. On the old cases, which are no test of the changes, it grew the metal in 19 of the 24 that did (RPBE in 4, and rev-vdW-DF2 in 2 if every adsorbate crowds every other), and wrongly in 3 of the 11 that didn't. It was off by 78 K (16%; +58 K) in 18 lowest reported temperatures of growth, against 47 K for guessing, and by 267 K (50%; +255 K) in 8 of decomposition, or 126 K (24%; +37 K) with graphite, against 86 K. Temperatures outside 50 to 650 °C count as those ends, and without graphite 9 of the 15 precursors didn't decompose below 650 °C. Most of the processes that grew the metal burn the ligands of Ru, Rh or Ir, and none confirms the model's growth from a chloride, or of a silicide or an aluminide.", "The model also missed our pass mark on published processes for Co, Cu, Ni, Pt, W and four nitrides, with no silicide or aluminide among them. They were listed beforehand, but the model was then changed after runs on closely related cycles, and a few weren't calculated. In rev-vdW-DF2 it grew the metal in 13 of 15 that did (7 if every adsorbate crowds every other, and 4 in RPBE), though two of those were only a Cu precursor's own decomposition. The count stayed at 13 until more of nitrogen's steps were added, which made it 14, but that came after these results had been seen, so the gain is no test. It grew the metal in just 2 of 12 more that had been set aside as poorer tests. It grew a conducting nitride in 2 of 10 that did, and only from 450 °C. Of 28 that gave an oxide, another nitride or nothing, it wrongly grew the conductor in 11 (4 with that crowding), and nothing in 14. With O₂ or O₃ as the only co-reactant, all 12 processes of Co, Cu, Ni and W really gave oxides, but it gave the metal in 7. It was off by a mean 122 K (23% of the absolute temperature; +89 K with its sign) in 11 lowest reported temperatures of growth, most of all on the nitrides, against 79 K for guessing their median. In 11 temperatures of decomposition, many only bounds and none on Cu or Ni, it was off by 264 K (51%; +264 K), or 135 K (26%; +84 K) with graphite, against 66 K. Those figures count as 650 °C the 2 that didn't grow below that, and the 7 that didn't decompose (1 with graphite).", "Against the tabulated enthalpies of 26 whole reactions of 12 precursors (halides, carbonyls and RuO₄), for each molecule of precursor, the mean absolute error was 1.57 eV (47% of the mean size) in rev-vdW-DF2, 1.59 (47%) in r²SCAN+rVV10, 1.94 (57%) in optB88-vdW and 1.76 (52%) in RPBE. Every one was too far uphill in every method, so the methods' spread doesn't show this error. VASP repeated three of them in all but RPBE, and was a further 0.05 to 0.36 eV uphill (2% to 13% of the error). In rev-vdW-DF2, 93 differences between them of over 0.3 eV (5.1 on average) were 15% off, and 95% had the right sign. So rev-vdW-DF2 missed our pass mark (0.5 eV and 15%). For 3 that burn two precursors' ligands, the mean absolute error was 5.53 eV (8.9% of the mean size) in rev-vdW-DF2, 4.46 (7.1%) in r²SCAN+rVV10, 5.67 (9.1%) in optB88-vdW and 4.88 (7.8%) in RPBE. So rev-vdW-DF2 missed our pass mark (the same).", "Against 15 barriers of small molecules on Ru, Rh, Ir and NiAl, derived from measurements (three are those of functionals that match molecular beams, one of them RPBE), the mean absolute error was 0.41 eV (46% of the mean size) in rev-vdW-DF2, 0.50 (55%) in r²SCAN+rVV10, 0.35 (39%) in optB88-vdW and 0.16 (18%) in RPBE. On average rev-vdW-DF2 put the 7 from the gas 0.56 eV (77%) too low, the 5 splittings on the surface 0.29 eV (31%) too low and the 3 recombinations 0.28 eV (22%) too high. In rev-vdW-DF2, 29 differences between them of over 0.2 eV (0.87 on average) were 58% off, and 86% had the right sign. So rev-vdW-DF2 missed our pass mark (0.2 eV and 25%, with differences under 50% off and 85% right in sign). RPBE met it. Trends between faces are barely tested. No measured case had a halogen, a precursor or a large ligand, or was on Mo or a silicide.", "Against 9 binding energies of H, O and small molecules on Ru, Rh and Ir, derived from measurements, the mean absolute error was 0.33 eV (29% of the mean size) in rev-vdW-DF2, 0.49 (43%) in r²SCAN+rVV10, 0.33 (29%) in optB88-vdW and 0.29 (25%) in RPBE. In rev-vdW-DF2, all of them were too strong. RPBE's error is mostly that of NH₃ and two alkanes, which it binds too weakly or not at all. In rev-vdW-DF2, 7 differences between them of over 0.2 eV (0.61 on average) were 25% off, and 100% had the right sign. So rev-vdW-DF2 missed our pass mark (0.2 eV and 25%, with differences under 50% off and 85% right in sign). Trends between faces are barely tested. No measured case had a halogen, a precursor or a large ligand, or was on Mo or a compound."], "this_network": {"fragments": 48, "steps": {"with a saddle": 65, "with an estimated top": 2, "dropped, since a fragment of theirs falls apart by itself": 2}, "layers": 9}, "how_steps_are_given": "Each functional's list is the reaction energy and the barrier (electronic, in eV), and log10 of the rate constant per second at 200, 300 and 400 °C. All are for the bare face, and count from reactants that lie apart, so crowding changes them. A rate is the constant times each reactant's coverage, and a landing's is for one site at its dose's pressure. The bonds and the prefactor are rev-vdW-DF2's, and the prefactor goes with the electronic barrier at 300 °C. The lists of fastest steps rank only scissions, chosen transfers and desorption, and not additions or most other reverse steps, which may be faster.", "cycle": {"simulation": "rev-vdW-DF2's at 400 °C", "outcome": "no growth of ZrSi2", "route": "A closed route for one unit of film, which doesn't run at any useful rate. It's pieced together from the commonest steps in any of that simulation's cycles, with a preference for taking up a co-reactant and for ordinary by-products.", "net": {"reaction": "ZrF4(g) + 4 SiCl4(g) + 8 H2(g) → ZrSi2(s) + 2 SiF2(g) + 16 HCl(g)", "electronic energy, and free energy at 200, 300 and 400 °C with each gas at 1 bar, in eV": {"rev-vdW-DF2": [14.38, 10.3, 9.46, 8.63], "r²SCAN+rVV10": [15.76, 11.68, 10.84, 10.01], "optB88-vdW": [15.22, 11.14, 10.3, 9.47], "RPBE": [13.8, 9.72, 8.88, 8.05]}, "agreement": "The functionals agree on the sign at 300 °C, where they differ by up to 1.96 eV, or 20% of its mean size."}, "doses": [{"dose": "ZrF4", "sum": "ZrF4(g) + 3 Si* → ZrSi(s) + 2 SiF2(g)", "steps": [{"step": "ZrF4(g) → ZrF4*", "rev-vdW-DF2": [-1.19, 0.0, 3.8, 3.8, 3.7], "r²SCAN+rVV10": [-1.5, 0.0, 3.5, 3.7, 3.7], "optB88-vdW": [-1.26, 0.0, 3.8, 3.8, 3.7], "RPBE": [0.11, 0.11, -2.5, -2.0, -1.7]}, {"step": "ZrF4* + Si* → ZrF3* + SiF*", "note": "Its top is the highest of several saddles.", "rev-vdW-DF2": [-0.22, 0.71, 6.6, 7.9, 8.9], "r²SCAN+rVV10": [-0.24, 0.77, 5.9, 7.4, 8.4], "optB88-vdW": [-0.09, 0.69, 6.9, 8.1, 9.0], "RPBE": [-0.49, 0.35, 10.5, 11.1, 11.6], "bonds_at_the_saddle": "Zr–F 2.08 Å, F–Si 1.99 Å", "log10_prefactor": 14.2}, {"step": "ZrF3* → ZrF2* + F*", "rev-vdW-DF2": [0.29, 0.96, 2.8, 4.6, 5.8], "r²SCAN+rVV10": [0.25, 1.03, 2.0, 3.9, 5.2], "optB88-vdW": [0.35, 0.97, 2.7, 4.5, 5.7], "RPBE": [0.26, 0.88, 3.6, 5.3, 6.4], "bonds_at_the_saddle": "Zr–F 2.28 Å", "log10_prefactor": 13.0}, {"step": "ZrF2* → ZrF* + F*", "rev-vdW-DF2": [0.24, 0.83, 4.0, 5.5, 6.6], "r²SCAN+rVV10": [0.23, 0.89, 3.3, 5.0, 6.1], "optB88-vdW": [0.26, 0.82, 4.1, 5.6, 6.6], "RPBE": [0.22, 0.68, 5.6, 6.8, 7.7], "bonds_at_the_saddle": "Zr–F 2.66 Å", "log10_prefactor": 12.8}, {"step": "ZrF* → Zr* + F*", "rev-vdW-DF2": [0.88, 1.68, -5.7, -2.5, -0.4], "r²SCAN+rVV10": [0.84, 1.74, -6.3, -3.1, -0.8], "optB88-vdW": [0.91, 1.68, -5.7, -2.6, -0.4], "RPBE": [1.07, 1.78, -6.7, -3.4, -1.1], "bonds_at_the_saddle": "Zr–F 2.95 Å", "log10_prefactor": 12.3}, {"step": "Si* + F* → SiF*", "rev-vdW-DF2": [-0.03, 1.05, 1.7, 3.6, 5.0], "r²SCAN+rVV10": [0.0, 1.29, -0.9, 1.5, 3.2], "optB88-vdW": [0.04, 1.11, 1.0, 3.0, 4.5], "RPBE": [-0.17, 1.09, 1.2, 3.2, 4.7], "bonds_at_the_saddle": "F–Si 2.22 Å", "log10_prefactor": 12.8}, {"step": "SiF* + F* → SiF2*", "times": "2", "rev-vdW-DF2": [0.26, 0.86, 3.6, 5.2, 6.4], "r²SCAN+rVV10": [0.24, 1.02, 1.9, 3.8, 5.1], "optB88-vdW": [0.18, 0.82, 4.0, 5.6, 6.6], "RPBE": [0.15, 0.88, 3.4, 5.0, 6.2], "bonds_at_the_saddle": "Si–F 2.25 Å", "log10_prefactor": 12.8}, {"step": "SiF2* → SiF2(g)", "times": "2", "rev-vdW-DF2": [2.09, 2.09, -4.5, -0.8, 1.7], "r²SCAN+rVV10": [2.57, 2.57, -9.6, -5.0, -1.8], "optB88-vdW": [2.03, 2.03, -3.9, -0.3, 2.2], "RPBE": [1.71, 1.71, -0.5, 2.5, 4.5], "log10_prefactor": 17.5}, {"step": "Zr* → Zr(s)", "reaction_energy_eV": {"rev-vdW-DF2": 0.42, "r²SCAN+rVV10": 0.54, "optB88-vdW": 0.37, "RPBE": 0.44}}, {"step": "Zr(s) + Si* → ZrSi(s)", "reaction_energy_eV": {"rev-vdW-DF2": -1.66, "r²SCAN+rVV10": -1.79, "optB88-vdW": -1.59, "RPBE": -1.61}}]}, {"dose": "SiCl4", "sum": "ZrSi(s) + 4 SiCl4(g) → ZrSi2(s) + 16 Cl* + 3 Si*", "steps": [{"step": "SiCl4(g) → SiCl4*", "times": "4", "rev-vdW-DF2": [-0.36, 0.0, 4.8, 4.8, 4.7], "r²SCAN+rVV10": [-0.38, 0.0, 4.8, 4.8, 4.7], "optB88-vdW": [-0.47, 0.0, 4.8, 4.8, 4.7], "RPBE": [0.21, 0.21, -0.8, -0.1, 0.4]}, {"step": "SiCl4* → SiCl3* + Cl*", "times": "4", "note": "Its top is the highest of several saddles.", "rev-vdW-DF2": [-1.69, 0.3, 9.2, 9.7, 10.1], "r²SCAN+rVV10": [-1.77, 0.36, 8.5, 9.2, 9.6], "optB88-vdW": [-1.61, 0.33, 8.9, 9.5, 9.9], "RPBE": [-1.07, 0.73, 4.6, 5.9, 6.9], "bonds_at_the_saddle": "Si–Cl 2.12 Å", "log10_prefactor": 12.3}, {"step": "SiCl3* → SiCl2* + Cl*", "times": "4", "rev-vdW-DF2": [-0.67, 0.3, 9.2, 9.7, 10.1], "r²SCAN+rVV10": [-0.72, 0.5, 7.1, 8.0, 8.6], "optB88-vdW": [-0.58, 0.37, 8.4, 9.1, 9.6], "RPBE": [-0.63, 0.5, 7.1, 8.0, 8.6], "bonds_at_the_saddle": "Cl–Si 2.75 Å", "log10_prefactor": 12.4}, {"step": "SiCl2* → SiCl* + Cl*", "times": "4", "rev-vdW-DF2": [-0.87, 0.21, 10.0, 10.4, 10.7], "r²SCAN+rVV10": [-0.89, 0.34, 8.7, 9.3, 9.8], "optB88-vdW": [-0.77, 0.26, 9.5, 10.0, 10.3], "RPBE": [-0.78, 0.3, 9.1, 9.6, 10.0], "bonds_at_the_saddle": "Si–Cl 2.30 Å", "log10_prefactor": 12.3}, {"step": "SiCl* → Cl* + Si*", "times": "4", "rev-vdW-DF2": [-0.39, 0.64, 5.8, 7.0, 7.8], "r²SCAN+rVV10": [-0.43, 0.83, 3.8, 5.3, 6.4], "optB88-vdW": [-0.43, 0.59, 6.3, 7.4, 8.2], "RPBE": [-0.15, 0.93, 2.7, 4.4, 5.6], "bonds_at_the_saddle": "Si–Cl 2.58 Å", "log10_prefactor": 12.6}, {"step": "ZrSi(s) + Si* → ZrSi2(s)", "reaction_energy_eV": {"rev-vdW-DF2": 0.1, "r²SCAN+rVV10": 0.19, "optB88-vdW": 0.13, "RPBE": 0.17}}]}, {"dose": "H2", "sum": "8 H2(g) + 16 Cl* → 16 HCl(g)", "steps": [{"step": "H2(g) → H2*", "times": "8", "rev-vdW-DF2": [-0.14, 0.0, 4.8, 4.7, 4.7], "r²SCAN+rVV10": [-0.17, 0.0, 5.1, 5.0, 4.9], "optB88-vdW": [-0.11, 0.0, 4.4, 4.4, 4.5], "RPBE": [0.06, 0.06, 2.6, 2.9, 3.2]}, {"step": "H2* → 2 H*", "times": "8", "rev-vdW-DF2": [-0.97, 0.32, 10.5, 10.9, 11.2], "r²SCAN+rVV10": [-1.15, 0.31, 10.7, 11.1, 11.3], "optB88-vdW": [-0.96, 0.37, 10.1, 10.5, 10.9], "RPBE": [-0.93, 0.36, 10.1, 10.6, 10.9], "bonds_at_the_saddle": "H–H 1.20 Å", "log10_prefactor": 13.8}, {"step": "Cl* + H* → HCl*", "times": "16", "rev-vdW-DF2": [2.0, 2.05, -7.4, -3.5, -0.8], "r²SCAN+rVV10": [2.19, 2.24, -9.5, -5.3, -2.3], "optB88-vdW": [1.99, 2.03, -7.3, -3.4, -0.7], "RPBE": [1.85, 1.85, -5.8, -2.2, 0.3], "bonds_at_the_saddle": "Cl–H 1.30 Å", "log10_prefactor": 14.5}, {"step": "HCl* → HCl(g)", "times": "16", "rev-vdW-DF2": [0.23, 0.23, 12.6, 12.9, 13.1], "r²SCAN+rVV10": [0.24, 0.24, 12.5, 12.8, 13.0], "optB88-vdW": [0.25, 0.25, 12.5, 12.8, 13.0], "RPBE": [-0.18, 0.0, 13.0, 13.1, 13.1], "log10_prefactor": 15.0}]}]}, "competing_reactions": {"fastest_steps_of_each_reactant_and_ligand": {"ZrF4*": [{"step": "ZrF4* → ZrF3* + F*", "note": "Its top isn't a converged saddle, but is held where a learned potential's was.", "rev-vdW-DF2": [-0.19, 0.49, 8.8, 9.7, 10.3], "r²SCAN+rVV10": [-0.24, 0.51, 8.5, 9.5, 10.2], "optB88-vdW": [-0.13, 0.49, 8.7, 9.7, 10.3], "RPBE": [-0.32, 0.0, 13.0, 13.1, 13.1], "log10_prefactor": 14.0}, {"step": "ZrF4* + Si* → ZrF3* + SiF*", "values": "as above"}, {"step": "ZrF4* → ZrF4(g)", "rev-vdW-DF2": [1.19, 1.19, 5.4, 7.4, 8.8], "r²SCAN+rVV10": [1.5, 1.5, 2.1, 4.7, 6.5], "optB88-vdW": [1.26, 1.26, 4.7, 6.9, 8.4], "RPBE": [-0.11, 0.0, 13.0, 13.1, 13.1], "log10_prefactor": 17.9}], "SiCl4*": [{"step": "SiCl4* → SiCl4(g)", "rev-vdW-DF2": [0.36, 0.36, 12.4, 12.9, 13.1], "r²SCAN+rVV10": [0.38, 0.38, 12.3, 12.8, 13.1], "optB88-vdW": [0.47, 0.47, 11.2, 11.9, 12.4], "RPBE": [-0.21, 0.0, 13.0, 13.1, 13.1], "log10_prefactor": 16.1}, {"step": "SiCl4* → SiCl3* + Cl*", "values": "as above"}], "H2*": [{"step": "H2* → H2(g)", "rev-vdW-DF2": [0.14, 0.14, 13.0, 13.1, 13.1], "r²SCAN+rVV10": [0.17, 0.17, 13.0, 13.1, 13.1], "optB88-vdW": [0.11, 0.11, 13.0, 13.1, 13.1], "RPBE": [-0.06, 0.0, 13.0, 13.1, 13.1], "log10_prefactor": 14.3}, {"step": "H2* → 2 H*", "values": "as above"}, {"step": "H2* + F* → HF* + H*", "rev-vdW-DF2": [0.62, 1.14, 1.2, 3.2, 4.7], "r²SCAN+rVV10": [0.63, 1.21, 0.4, 2.6, 4.1], "optB88-vdW": [0.67, 1.16, 1.0, 3.1, 4.5], "RPBE": [0.54, 1.12, 1.4, 3.4, 4.8], "bonds_at_the_saddle": "H–H 0.86 Å, H–F 1.42 Å", "log10_prefactor": 13.2}]}, "the_precursor_alone": {"about": "One dose and purge of the precursor on the clean face at 400 °C, in rev-vdW-DF2's simulation.", "gases_given_off_less_taken_up_per_nm2": {"SiF2(g)": 0.015, "ZrF4(g)": -0.012}, "left_on_each_nm2": {"Si*": 4.9}, "one_of_its_routes": "2 ZrSi2(s) + ZrF4(g) → 3 ZrSi(s) + SiF2(g) + 2 F*", "steps": [{"step": "ZrF4(g) → ZrF4*", "values": "as above"}, {"step": "ZrF4* + Si* → ZrF3* + SiF*", "values": "as above"}, {"step": "ZrF3* → ZrF2* + F*", "values": "as above"}, {"step": "ZrF2* → ZrF* + F*", "values": "as above"}, {"step": "ZrF* → Zr* + F*", "values": "as above"}, {"step": "SiF* + F* → SiF2*", "values": "as above"}, {"step": "SiF2* → SiF2(g)", "values": "as above"}, {"step": "Zr* → Zr(s)", "values": "as above"}, {"step": "ZrSi2(s) → ZrSi(s) + Si*", "times": "3", "reaction_energy_eV": {"rev-vdW-DF2": -0.1, "r²SCAN+rVV10": -0.19, "optB88-vdW": -0.13, "RPBE": -0.17}}, {"step": "1/2 Zr(s) + Si* → 1/2 ZrSi2(s)", "times": "2", "reaction_energy_eV": {"rev-vdW-DF2": -0.78, "r²SCAN+rVV10": -0.8, "optB88-vdW": -0.73, "RPBE": -0.72}}]}, "by_thermodynamics": {"about": "Each reactant's most favourable overall reaction by itself or with the film, whatever its rate, among the calculated solids and this network's gases, by rev-vdW-DF2's free energy at 300 °C.", "ZrF4": {"reaction": "ZrF4(g) → ZrF4(s)", "electronic energy, and free energy at 200, 300 and 400 °C with each gas at 1 bar, in eV": {"rev-vdW-DF2": [-1.95, -0.85, -0.63, -0.42], "r²SCAN+rVV10": [-2.63, -1.52, -1.31, -1.09], "optB88-vdW": [-2.24, -1.14, -0.93, -0.71], "RPBE": [-0.47, 0.64, 0.85, 1.06]}, "agreement": "The functionals disagree on the sign at 300 °C, where they differ by up to 2.16 eV, or 232% of its mean size."}, "SiCl4": {"reaction": "ZrSi2(s) + SiCl4(g) → 3 Si(s) + ZrCl4(g)", "electronic energy, and free energy at 200, 300 and 400 °C with each gas at 1 bar, in eV": {"rev-vdW-DF2": [-0.61, -0.74, -0.77, -0.8], "r²SCAN+rVV10": [-0.61, -0.74, -0.77, -0.8], "optB88-vdW": [-0.98, -1.11, -1.14, -1.17], "RPBE": [-0.86, -0.99, -1.02, -1.05]}, "agreement": "The functionals agree on the sign at 300 °C, where they differ by up to 0.37 eV, or 40% of its mean size."}, "H2": "none"}, "decomposition_in_the_gas": {"method": "Single points in Gaussian bases in our DFT code, on PBE0-D3(BJ) structures, for the single steps that a search with the learned potential OrbMol-v2 found likeliest. Saddles have transition-state theory's rates, and bonds that break without one a ceiling, from rejoining at every collision. The rates are for 10 Pa of the vapour in 100 Pa of N2, and are forward ones alone, so less is lost where the products rejoin. Surfaces, chains and routes of several steps aren't counted, and can be far faster. Against 5 measured rates of silanes' and aluminium alkyls' eliminations at high pressure, the rates were off by a mean factor of 18.1 in ωB97M-V, 19.8 in PBE0-D3(BJ) and 86.0 in r²SCAN-D4. As free-energy barriers, in ωB97M-V, 8 differences between them of over 0.2 eV (0.68 on average) were 29% off, and 100% had the right sign. So ωB97M-V missed our pass mark (tenfold, with differences under 50% off and 85% right in sign). No transition metal's rate was checked, nor the slowing at low pressure. These rates aren't in the simulation.", "ZrF4": {"fastest_at_400_°C": "ZrF4 → ZrF3 + F", "log10 of a ceiling on the calculated channels' forward rate per second at 200, 300 and 400 °C": {"ωB97M-V": [-54.4, -41.9, -33.3], "PBE0-D3(BJ)": [-52.9, -40.7, -32.3], "r²SCAN-D4": [-54.2, -41.8, -33.2], "ωB97M(2)": [-54.0, -41.6, -33.0], "CCSD(T)": [-54.4, -41.8, -33.2]}, "notes_on_the_results": {"doubts": ["The splitting of Zr2F8 isn't counted as decomposition. In ωB97M-V, 6.75% of the formula units in 10 Pa are single ZrF4 at 100 °C, and 100% at 400 °C. The total lacks their reactions with each other, and the oligomers' own channels."]}}, "SiCl4": {"fastest_at_400_°C": "SiCl4 → SiCl3 + Cl", "log10 of a ceiling on the calculated channels' forward rate per second at 200, 300 and 400 °C": {"ωB97M-V": [-33.7, -25.2, -19.3], "PBE0-D3(BJ)": [-31.8, -23.6, -18.0], "r²SCAN-D4": [-31.6, -23.5, -17.9], "ωB97M(2)": [-33.3, -24.9, -19.1], "CCSD(T)": [-32.7, -24.4, -18.6]}}, "H2": {"fastest_at_400_°C": "H2 → 2 H", "log10 of a ceiling on the calculated channels' forward rate per second at 200, 300 and 400 °C": {"ωB97M-V": [-39.8, -31.6, -25.8], "PBE0-D3(BJ)": [-38.0, -30.1, -24.5], "r²SCAN-D4": [-39.4, -31.3, -25.6], "ωB97M(2)": [-39.8, -31.6, -25.8], "CCSD(T)": [-40.2, -31.9, -26.1]}}}}, "simulated_growth": {"about": "Simulated every 25 °C. Growth is the metal's atoms a nm² in the last cycle, and counts from 0.15. It's unlimited, as in chemical vapour deposition, if it's over 30 or if a dose of the precursor by itself still deposits over a quarter as much after 200 to 1,900 s of it, on the shared steps, which lack any traps or routes that this cycle's add. That deposit may then still be changing, by tenfold or more. What one reactant deposits otherwise is named at about that share, and etching is a net loss of the metal. Such rates assume an endless supply of gas. Self-limited growth needn't be saturated, since the cycle may clear the residues that stop a reactant by itself. A window is where growth is self-limited, the metal's share of the deposit is within 9 at.% of the film's, the precursor doesn't go on depositing with its residues, and no foreign solid is named. One is named only if it's favoured at the end of every dose (in unlimited growth, of the precursor's), among the elements and the incomplete set of compounds, nearly all binary, that were calculated. The face also has to hold over one atom a nm² of each of its foreign elements, even if only in whole ligands, so a solid may be favoured within a window too. Of several, the one that gains most for each of its atoms is named, though another may be more stable. All four functionals put every checked deposition from a halide, a carbonyl or RuO4 too far uphill, by about half of its enthalpy's mean size, so a lack of growth, or etching, may be false even where they agree.", "doubt": "In rev-vdW-DF2 ZrF4's dose is over 10,000 times its vapour pressure at 50 to 225 °C, so it would probably just condense there. The model doesn't let it, so any growth there may be false.", "rev-vdW-DF2": {"outcomes": {"50 to 75 °C": "no growth of ZrSi2, with solid ZrF4 favoured", "100 to 425 °C": "no growth of ZrSi2", "450 to 475 °C": "etching", "500 to 650 °C": "etching; a dose converts or removes nearly all of the main solid within reach, so the amounts may depend on that assumed depth"}, "°C": [100, 150, 200, 250, 300, 350, 400], "Zr in a cycle": [0, 0, 0, 0, 0, 0, -0.037], "Si in a cycle": [0.0071, 0.011, 0.0086, 0, 0, -0.0051, -0.074], "Zr from the precursor alone": [0, 0, 0, 0, 0, 0.0075, 0.005], "at_400_°C_where_the_cycles_give_no_growth": {"left_on_each_nm2": {"Si*": 6.6}}}, "r²SCAN+rVV10": {"outcomes": {"50 to 150 °C": "no growth of ZrSi2, with solid ZrF4 favoured", "175 to 575 °C": "no growth of ZrSi2", "600 to 650 °C": "etching"}, "°C": [100, 150, 200, 250, 300, 350, 400], "Zr in a cycle": [0, 0, 0, 0, 0, 0, 0.0095], "Si in a cycle": [0, 0, 0, 0, 0, 0, 0.0095], "Zr from the precursor alone": [0, 0, 0, 0, 0.0054, 0, 0], "still_changing_in_the_last_cycle": "300 °C", "at_400_°C_where_the_cycles_give_no_growth": {"left_on_each_nm2": {"Cl*": 2.1, "Si*": 1.4}, "most_limiting_step": "Cl* + H* → HCl*, in the dose and purge of H2. Its barrier on the bare face is 2.24 eV. Made ten times faster both ways, it raises the growth a few cycles later from 0.0095 to 0.029, the most of 14 tried that pile up no residue. Over the last 20 of 200 more cycles the mean growth is 0.029 with that haste, and 0.0095 without."}}, "optB88-vdW": {"outcomes": {"50 to 75 °C": "no growth of ZrSi2, with solid ZrF4 favoured", "100 to 425 °C": "no growth of ZrSi2", "450 to 500 °C": "etching", "525 to 650 °C": "etching; a dose converts or removes nearly all of the main solid within reach, so the amounts may depend on that assumed depth"}, "°C": [100, 150, 200, 250, 300, 350, 400], "Zr in a cycle": [0, 0, 0, 0, 0, -0.022, -0.076], "Si in a cycle": [0.0079, 0.01, 0.009, 0, -0.008, -0.044, -0.15], "Zr from the precursor alone": [0, 0, 0, 0, 0.0071, 0.025, 0.01], "where_the_film_loses_almost_only_Si,_which_can't_last": "300 °C", "at_400_°C_where_the_cycles_give_no_growth": {"left_on_each_nm2": {"Si*": 6.6}}}, "RPBE": {"outcomes": {"50 to 650 °C": "no growth of ZrSi2"}, "°C": [100, 150, 200, 250, 300, 350, 400], "Zr in a cycle": [0, 0, 0, 0, 0, 0, 0.0081], "Si in a cycle": [0, 0, 0, 0, 0, 0, 0.008], "Zr from the precursor alone": [0, 0, 0, 0, 0, 0, 0.0053], "still_changing_in_the_last_cycle": "350 and 425 to 450 °C", "at_400_°C_where_the_cycles_give_no_growth": {"left_on_each_nm2": {"Si*": 4.0}, "most_limiting_step": "None was confirmed. Making SiF2* → SiF2(g) ten times faster both ways raises the growth a few cycles later from 0.0078 to 0.03, the most of 7 tried that pile up no residue, but that gain fades. Over the last 20 of 200 more cycles the mean growth is 0.0009 with that haste, and 0.0018 without. No other step was followed so long."}}, "rev-vdW-DF2, if every adsorbate crowds every other": {"50 to 475 °C": "no growth of ZrSi2", "500 °C": "etching", "525 to 650 °C": "etching; a dose converts or removes nearly all of the main solid within reach, so the amounts may depend on that assumed depth"}, "rev-vdW-DF2, if a metal atom can join or leave the film with one halogen, as at a kink": {"50 to 75 °C": "no growth of ZrSi2, with solid ZrF4 favoured", "100 to 400 °C": "no growth of ZrSi2", "425 to 475 °C": "etching", "500 to 650 °C": "etching; a dose converts or removes nearly all of the main solid within reach, so the amounts may depend on that assumed depth"}}, "one_simulated_cycle": {"about": "Cycle 48 of rev-vdW-DF2's simulation at 400 °C, on each nm². Only the largest amounts are given.", "doses": [{"dose": "ZrF4", "gases_given_off_less_taken_up": {"SiF2(g)": 0.26, "ZrF4(g)": -0.13}, "left_after_its_purge": {"Si*": 6.6}, "change_in_solids": {"ZrSi(s)": 0.51, "ZrSi2(s)": -0.39}}, {"dose": "SiCl4", "gases_given_off_less_taken_up": {"SiCl4(g)": -0.19, "ZrCl4(g)": 0.15}, "left_after_its_purge": {"Si*": 6.2, "Cl*": 0.16}, "change_in_solids": {"ZrSi(s)": -0.78, "ZrSi2(s)": 0.64}}, {"dose": "H2", "gases_given_off_less_taken_up": {"HCl(g)": 0.078, "H2(g)": -0.04, "ZrCl4(g)": 0.02}, "left_after_its_purge": {"Si*": 6.6}, "change_in_solids": {"ZrSi2(s)": -0.29, "ZrSi(s)": 0.27}}]}, "simulated_window_up_to_400_°C": {"rev-vdW-DF2": "none", "r²SCAN+rVV10": "none", "optB88-vdW": "none", "RPBE": "none", "agreement": "No functional has one.", "rev-vdW-DF2, if every adsorbate crowds every other": "none", "rev-vdW-DF2, if a metal atom can join or leave the film with one halogen, as at a kink": "none"}}